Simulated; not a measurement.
{"formula": "RbSnP2S7", "space_group": "C2", "property": "refractive index and optical absorption", "method": {"name": "r²SCAN+rVV10 by independent particles, moved to HSE06's gap, without excitons, local fields, phonons or spin–orbit coupling", "program": "dft", "known_error": "We have no test on magnets, and in our tests on 54 other crystals with direct gaps over 1.2 eV, it missed the refractive index measured below the gap by 3% on average."}, "notes": ["The onsets share the error of HSE06's gap. We have no test on such magnets, and in our tests on 44 magnetic insulators of 3d metals HSE06 missed the measured gap by 0.7 eV on average.", "The remaining notes are on the crystal's structure and ground state.", "r²SCAN+rVV10 can choose the wrong magnetic order, or give one to a crystal that really has none."], "caution": "Some of these results are doubtful; see the notes after them.", "values": {"refractive_index_at_long_wavelengths": 2.82, "electronic_permittivity": 7.94, "refractive_index_at_589_nm": 2.78, "refractive_index_at_589_nm_by_polarisation": {"nearly perpendicular to the ab plane": 2.56, "along b": 2.83, "at 7° from a": 2.94}, "birefringence_at_long_wavelengths": 0.633, "birefringence_at_589_nm": 0.374, "abbe_number": null, "onset_of_direct_absorption_at_1_per_μm_eV": 0.71, "onset_above_band_gap_eV": 0.2, "onset_of_direct_absorption_at_10_per_μm_eV": 0.71, "direct_absorption_at_589_nm_per_μm": 1.6, "efficiency_of_an_ideal_solar_cell_0.5_μm_thick_by_direct_absorption_percent": 4.7}, "structure": {"cell": {"a": 8.852, "b": 10.077, "c": 6.363, "beta": 98.4}, "sites": [["Rb", "2a", 0, 0, 0], ["Sn", "2b", 0, 0.6102, 0.5], ["P", "4c", 0.1931, 0.2663, 0.5943], ["S", "2b", 0, 0.139, 0.5], ["S", "4c", 0.1333, 0.4223, 0.7632], ["S", "4c", 0.1729, 0.6498, 0.1946], ["S", "4c", 0.2083, 0.7997, 0.6666]], "relaxed_in": "r²SCAN+rVV10", "starting_structure": "a calculated one from the Alexandria database"}, "ground_state": {"method": "r²SCAN+rVV10", "program": "dft", "energy_above_hull_meV_per_atom": 45, "magnetic_order": "antiferromagnetic"}, "notes_on_the_results": {"notes": ["Every transition is moved up by 0.42 eV, which makes the least direct gap 0.71 eV, as in HSE06. The band gap in HSE06 is 0.51 eV, and without phonons nothing is absorbed between the two.", "The transition across r²SCAN+rVV10's least direct gap is weak: its Kane energy 2|p|²/m is 0.02 eV, as a mean over polarisations. No transition at that point up to 3.0 eV higher has a mean Kane energy of 1 eV. But absorption is strong just above that gap, so the transition across the least direct gap doesn't describe the edge.", "Up to 8 eV, the mean ε₂, smoothed by 0.1 eV, has peaks of 2.5 at 2.7 eV, 2.7 at 3.5 eV, 6.5 at 4.7 eV and 6.9 at 7.3 eV.", "Light of 589 nm lies above the direct gap, so the index there is the real part of a complex one, which we haven't tested and which can change fast with the wavelength. The mean index rises by 0.1879 from 656 to 486 nm, for an Abbe number of 9.5, which doesn't count, since the crystal absorbs at or near those wavelengths.", "Sunlight (AM1.5G) offers 66.5 mA/cm² above the band gap of 0.51 eV, of which a film 500 nm thick on a mirror, with no reflection at its front, absorbs 22.6 by direct transitions. With only the radiative loss of a perfect absorber with that gap, a film's efficiency would be 4.7%. That is as uncertain as the absorption near the edge.", "The shift exceeds the gap that it corrects, so the strength of the absorption near the edge is uncertain. Where that absorption is strong, the index is uncertain too, even at long wavelengths. In a magnet one shift for all transitions is crude, and those within an ion's own shell, which colour many such crystals, are missing. Local fields, which are strong in a molecule or a molecular ion, would lower the index most along its bonds, and can halve the birefringence.", "The remaining notes are on the crystal's structure and ground state.", "The crystal's relaxation moved far from the starting structure.", "In r²SCAN+rVV10, a gap as narrow as this crystal's is often half the real one, or less."]}, "run_times": {"this_property": ["HSE06 single point with band energies, 3 runs (22 atoms, 16 k-points, spin-polarised): from 2.4 min (bands at 4 k-points) to 7.2 min (bands at 16 k-points) on 16 vCPUs (Intel Xeon), summing to 15 min.", "r²SCAN+rVV10 single point with independent-particle optics (22 atoms, 192 k-points, 96-point k-mesh for the optics, 177 bands, k·p interpolation between the k-points, spin-polarised): 4.5 min on 16 vCPUs (Intel Xeon).", "r²SCAN+rVV10 single point with independent-particle optics (22 atoms, 192 k-points, 1 k-point for the optics, 28 empty bands, spin-polarised): 3.0 min on 16 vCPUs (Intel Xeon).", "Together these used 6.0 vCPU-hours."]}}